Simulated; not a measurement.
{"material": "amorphous SiO₂/largely crystalline HfO₂ with an oxide layer of 75% Ta and 25% Mo", "family": "dipole layers between amorphous silica and largely crystalline hafnia", "design": {"dopant": "Mo", "codopant": "Ta", "share": 75}, "added_cations_1e14_per_cm2": {"Mo": 1.81, "Ta": 5.44}, "method": "Learned potentials made this structure. NEP89 quenched the two films, and PET-MAD relaxed them, and then, with every mass set to 25 u, melted the middle of the stack at 5000 K, held it at 3200 K for 4.5 ps, cooled it to 1400 K in 9 ps and then to 100 K, and relaxed it. r²SCAN at 500 eV (PAW, Γ point, dipole correction) then relaxed it for up to 12 steps, towards 0.12 eV/Å. Atoms tagged 0 stayed where the potentials put them, and those tagged 2 moved as one body. The undoped stacks' and crystalline oxides' values were calculated beforehand in the DFT code, with the same PAW files. A threshold shift is the vacuum step of a blank, which is the same stack with a layer of HfO₂, less this stack's.", "check_against_measurements": "This method missed its check: for six elements, differences between mean shifts were 0.32 V off, where 0.25 was allowed and predicting no change gives 0.44. That supports a large change's direction, and not its size. The other quantities are unchecked. No measured shift was compared for Mo.", "limits": "There is no silicon channel, gate metal or fixed charge, and the layer was put at the interface by hand. The potentials have no explicit long-range electrostatics. PET-MAD's energies favour large dipoles more than r²SCAN's do, so it probably exaggerates differences between layers. The slab's free faces can set its gap. The melt's height is fixed by an assumed volume for each oxide, which the added thickness mostly repeats.", "note": "This is one small glass. Its step scatters from glass to glass by 0.6 to 1.2 V, depending on the layer, so only the mean of many is a prediction. A state's shares are as the DFT code divides it among the atoms, and another division would give other shares.", "zero_of_the_shifts": "The blank only adds HfO₂ to HfO₂, which should shift nothing, yet its vacuum step lies 0.26 ± 0.05 V from that of the stack with no layer, for an unknown cause. So the zero of these shifts is unsure by about that much, and those from the blank were mostly more negative than the measured ones.", "threshold_shift_of_all_cells_V": {"mean": -0.332, "standard_error": 0.071, "cells": 123, "mean_from_the_stack_with_no_layer": -0.061}, "r2SCAN": {"vacuum_step_hafnia_less_silica_eV": -0.236, "slab_gap_eV": 1.93, "highest_filled_state_shares": {"Si": 0.0, "O": 0.95, "Hf": 0.05, "Ta": 0.0, "Mo": 0.0}, "lowest_empty_state_shares": {"Si": 0.0, "O": 0.39, "Hf": 0.02, "Ta": 0.04, "Mo": 0.54}, "threshold_shift_V": -1.272, "largest_force_left_eV_per_angstrom": 0.11, "dopants": {"Mo": {"effective_coordination_number": 4.61, "oxygen_bond_angstrom": 1.835, "share_of_its_oxygens_on_Si": 0.1, "share_of_its_oxygens_on_Hf": 0.6}, "Ta": {"effective_coordination_number": 4.51, "oxygen_bond_angstrom": 1.899, "share_of_its_oxygens_on_Si": 0.22, "share_of_its_oxygens_on_Hf": 0.63}}, "Si_O_Si_bridges": 43, "oxygens_on_one_Si": 10, "O_O_bonds": 0}, "structure_from_the_learned_potentials": {"cell_angstrom": [10.5, 10.5, 30.0], "elements": "Si O O O O O O Si O Si O O Si O Si Si O O O O O O O Si O Si Si Si O Si O O Si O Si O O O Si Si O O O O O O Si Si O O O O O O Si Si O O O O O Si Si O O O O Si O Si O Si O Hf Hf O Hf Hf Hf O O Hf Hf O O Hf Hf O Hf O O O O O O O Hf O Hf Hf O O O Hf O O O O O O Hf O O Hf O O O Hf O O O Hf O O O Hf O Hf O O O O O O O Hf Hf O Hf Hf O O O O Ta Ta O Mo O O Ta O O O O O Ta O O O O Mo O O O Ta O O O O Ta O O", "tags": "00010101010100010110011010101001110000010110100111100011001011001011111012222121222122121121212221111221221122111111122222211221112121211221211111111111111111111111111111111", "positions_angstrom": [[4.192, 7.309, 6.233], [10.113, 2.678, 6.909], [5.676, 0.878, 5.111], [1.937, 9.668, 14.714], [7.445, 2.252, 6.616], [2.81, 1.346, 13.431], [2.158, 2.069, 6.387], [3.698, 8.463, 11.25], [2.629, 6.923, 6.005], [9.541, 3.767, 13.688], [1.363, 6.406, 8.334], [2.769, 4.926, 10.044], [7.486, 5.762, 8.567], [6.693, 7.176, 8.454], [5.198, 10.013, 5.93], [8.006, 0.402, 9.654], [8.448, 8.192, 6.366], [7.849, 5.346, 10.105], [0.283, 0.153, 12.692], [10.499, 6.681, 5.966], [5.989, 3.708, 5.243], [2.563, 2.152, 11.01], [0.197, 8.886, 10.817], [3.377, 1.341, 7.183], [8.797, 0.202, 11.044], [1.363, 6.176, 6.706], [6.696, 2.877, 13.692], [5.959, 2.256, 5.993], [3.039, 9.954, 11.485], [1.162, 3.162, 7.069], [6.44, 9.789, 6.951], [9.023, 7.121, 11.88], [1.884, 6.252, 9.836], [6.535, 0.997, 10.003], [8.837, 1.728, 7.214], [5.156, 6.067, 5.874], [8.263, 9.516, 8.769], [6.666, 4.734, 7.613], [5.213, 7.354, 9.071], [0.072, 7.482, 11.633], [4.788, 8.552, 5.327], [4.859, 1.228, 11.86], [5.056, 5.882, 9.74], [4.737, 2.256, 7.093], [6.724, 2.864, 12.065], [1.644, 3.34, 8.625], [6.424, 5.077, 6.019], [5.826, 2.119, 10.932], [3.813, 3.872, 16.743], [3.905, 7.8, 12.75], [1.034, 7.61, 12.966], [8.926, 6.031, 7.884], [8.643, 1.626, 8.821], [3.774, 10.405, 6.599], [4.296, 4.669, 10.485], [8.226, 5.705, 11.661], [4.245, 7.67, 7.83], [7.83, 5.786, 5.518], [2.693, 7.568, 10.349], [1.404, 4.589, 6.382], [0.573, 0.988, 10.053], [10.39, 10.443, 11.116], [8.938, 6.659, 6.373], [8.978, 0.225, 6.601], [8.241, 2.913, 14.144], [2.813, 1.052, 8.68], [0.587, 6.211, 10.783], [1.821, 1.952, 9.582], [9.19, 4.525, 12.299], [3.3, 1.009, 11.904], [5.036, 8.451, 10.288], [8.029, 9.513, 7.159], [2.462, 3.655, 19.246], [9.492, 1.519, 24.462], [4.244, 9.352, 23.361], [0.745, 7.913, 24.886], [5.993, 1.517, 24.463], [5.769, 4.166, 17.111], [9.492, 6.768, 24.461], [9.395, 2.009, 19.164], [2.494, 8.236, 23.069], [7.742, 9.355, 23.365], [2.493, 6.765, 24.458], [4.261, 4.336, 21.294], [0.74, 5.473, 24.828], [0.743, 4.102, 23.36], [2.492, 9.998, 16.846], [7.738, 5.475, 24.835], [1.972, 0.99, 20.76], [0.31, 2.018, 21.114], [7.744, 2.667, 24.888], [7.947, 9.35, 21.218], [5.993, 2.988, 23.073], [4.764, 6.223, 17.031], [7.744, 7.917, 24.889], [4.242, 7.914, 24.887], [7.741, 4.105, 23.363], [0.785, 9.934, 21.076], [2.33, 2.655, 17.567], [5.743, 0.475, 20.77], [5.838, 4.087, 14.403], [2.493, 2.985, 23.068], [4.241, 2.664, 24.887], [2.67, 5.614, 16.532], [7.738, 0.226, 24.837], [9.481, 0.266, 22.878], [4.292, 4.803, 12.079], [1.43, 1.02, 18.625], [0.745, 2.664, 24.886], [2.488, 0.261, 22.876], [2.536, 5.151, 20.6], [5.967, 4.337, 18.964], [4.301, 6.488, 19.93], [9.951, 0.782, 17.654], [9.671, 6.491, 16.742], [0.969, 1.134, 16.037], [7.488, 1.431, 20.895], [0.743, 9.352, 23.36], [9.492, 8.24, 23.073], [5.988, 0.265, 22.877], [0.74, 0.223, 24.83], [4.243, 4.103, 23.36], [2.49, 5.511, 22.876], [6.188, 9.711, 19.282], [1.28, 4.172, 16.644], [5.993, 6.766, 24.462], [5.987, 5.514, 22.875], [6.04, 5.257, 20.697], [3.494, 1.13, 16.872], [0.722, 4.516, 21.2], [4.243, 0.223, 24.833], [4.285, 9.266, 21.248], [5.994, 8.238, 23.074], [1.896, 7.182, 20.681], [9.48, 5.515, 22.876], [5.178, 5.799, 13.468], [9.273, 0.53, 20.759], [9.492, 2.99, 23.073], [2.493, 1.516, 24.46], [9.601, 3.664, 20.367], [4.242, 5.472, 24.832], [7.691, 4.707, 16.607], [3.987, 1.308, 20.503], [6.122, 7.242, 14.891], [3.366, 8.08, 20.102], [0.222, 7.466, 17.853], [0.504, 9.286, 17.308], [5.538, 7.812, 16.42], [1.821, 6.457, 18.202], [9.861, 4.793, 14.884], [6.687, 0.798, 16.044], [6.929, 6.994, 20.272], [6.86, 5.917, 12.477], [5.751, 9.75, 16.346], [3.411, 6.091, 14.614], [0.268, 2.672, 13.66], [1.119, 1.039, 14.124], [8.461, 0.371, 16.25], [9.76, 4.633, 18.59], [7.812, 4.266, 21.149], [6.289, 2.212, 17.132], [9.456, 4.495, 16.751], [9.47, 7.593, 19.198], [6.221, 1.442, 14.335], [3.071, 9.059, 18.554], [7.675, 8.503, 19.514], [5.022, 3.256, 10.083], [3.713, 8.431, 15.971], [6.894, 7.813, 17.567], [1.408, 7.101, 15.71], [2.369, 7.81, 14.29], [9.545, 2.743, 16.769], [8.966, 10.061, 18.949]]}, "structure_after_r2SCAN": {"cell_angstrom": [10.5, 10.5, 30.0], "elements": "Si O O O O O O Si O Si O O Si O Si Si O O O O O O O Si O Si Si Si O Si O O Si O Si O O O Si Si O O O O O O Si Si O O O O O O Si Si O O O O O Si Si O O O O Si O Si O Si O Hf Hf O Hf Hf Hf O O Hf Hf O O Hf Hf O Hf O O O O O O O Hf O Hf Hf O O O Hf O O O O O O Hf O O Hf O O O Hf O O O Hf O O O Hf O Hf O O O O O O O Hf Hf O Hf Hf O O O O Ta Ta O Mo O O Ta O O O O O Ta O O O O Mo O O O Ta O O O O Ta O O", "tags": "00010101010100010110011010101001110000010110100111100011001011001011111012222121222122121121212221111221221122111111122222211221112121211221211111111111111111111111111111111", "positions_angstrom": [[4.192, 7.309, 6.233], [10.113, 2.678, 6.909], [5.676, 0.878, 5.111], [1.878, 9.746, 14.623], [7.445, 2.252, 6.616], [2.804, 1.422, 13.41], [2.158, 2.069, 6.387], [3.682, 8.501, 11.22], [2.629, 6.923, 6.005], [9.524, 3.85, 13.646], [1.363, 6.406, 8.334], [2.742, 4.95, 10.043], [7.486, 5.762, 8.567], [6.693, 7.176, 8.454], [5.198, 10.013, 5.93], [7.984, 0.409, 9.645], [8.448, 8.192, 6.366], [7.83, 5.342, 10.092], [0.272, 0.216, 12.633], [10.499, 6.681, 5.966], [5.989, 3.708, 5.243], [2.527, 2.174, 10.997], [0.169, 8.916, 10.772], [3.377, 1.341, 7.183], [8.767, 0.221, 11.035], [1.363, 6.176, 6.706], [6.671, 2.944, 13.634], [5.959, 2.256, 5.993], [3.029, 9.992, 11.462], [1.162, 3.162, 7.069], [6.44, 9.789, 6.951], [8.973, 7.18, 11.824], [1.868, 6.28, 9.842], [6.514, 1.02, 9.965], [8.837, 1.728, 7.214], [5.156, 6.067, 5.874], [8.263, 9.516, 8.769], [6.666, 4.734, 7.613], [5.213, 7.354, 9.071], [0.03, 7.524, 11.606], [4.788, 8.552, 5.327], [4.841, 1.264, 11.815], [5.04, 5.89, 9.734], [4.737, 2.256, 7.093], [6.699, 2.924, 12.002], [1.644, 3.34, 8.625], [6.424, 5.077, 6.019], [5.805, 2.153, 10.888], [3.764, 3.957, 16.694], [3.884, 7.841, 12.712], [0.975, 7.657, 12.937], [8.926, 6.031, 7.884], [8.643, 1.626, 8.821], [3.774, 10.405, 6.599], [4.269, 4.683, 10.475], [8.186, 5.755, 11.637], [4.245, 7.67, 7.83], [7.83, 5.786, 5.518], [2.674, 7.605, 10.326], [1.404, 4.589, 6.382], [0.554, 0.987, 10.002], [10.363, 10.468, 11.08], [8.938, 6.659, 6.373], [8.978, 0.225, 6.601], [8.212, 3.008, 14.088], [2.813, 1.052, 8.68], [0.562, 6.247, 10.77], [1.807, 1.952, 9.569], [9.164, 4.592, 12.252], [3.284, 1.045, 11.892], [5.028, 8.469, 10.27], [8.029, 9.513, 7.159], [2.336, 3.738, 19.184], [9.327, 1.664, 24.345], [4.079, 9.498, 23.244], [0.58, 8.059, 24.768], [5.828, 1.662, 24.346], [5.724, 4.235, 17.042], [9.327, 6.914, 24.344], [9.296, 2.124, 19.052], [2.329, 8.381, 22.952], [7.577, 9.5, 23.247], [2.328, 6.91, 24.341], [4.093, 4.486, 21.178], [0.575, 5.618, 24.711], [0.578, 4.247, 23.242], [2.415, 10.084, 16.744], [7.573, 5.62, 24.718], [1.84, 1.144, 20.69], [0.157, 2.136, 21.028], [7.579, 2.813, 24.771], [7.79, 9.47, 21.099], [5.828, 3.133, 22.956], [4.705, 6.318, 16.941], [7.579, 8.062, 24.772], [4.077, 8.059, 24.77], [7.576, 4.25, 23.245], [0.662, 10.074, 20.951], [2.272, 2.742, 17.509], [5.617, 0.585, 20.637], [5.797, 4.141, 14.345], [2.328, 3.13, 22.95], [4.076, 2.81, 24.77], [2.608, 5.678, 16.493], [7.573, 0.371, 24.72], [9.316, 0.411, 22.76], [4.268, 4.811, 12.065], [1.331, 1.124, 18.527], [0.58, 2.809, 24.769], [2.323, 0.406, 22.759], [2.364, 5.299, 20.489], [5.871, 4.419, 18.884], [4.181, 6.622, 19.844], [9.86, 0.894, 17.569], [9.638, 6.603, 16.67], [0.885, 1.211, 15.954], [7.357, 1.559, 20.759], [0.578, 9.497, 23.243], [9.327, 8.385, 22.956], [5.823, 0.41, 22.76], [0.575, 0.368, 24.713], [4.078, 4.248, 23.243], [2.324, 5.656, 22.758], [6.073, 9.822, 19.131], [1.228, 4.245, 16.581], [5.828, 6.911, 24.344], [5.822, 5.659, 22.758], [5.89, 5.379, 20.603], [3.426, 1.201, 16.781], [0.561, 4.646, 21.077], [4.078, 0.368, 24.715], [4.154, 9.402, 21.133], [5.829, 8.384, 22.956], [1.749, 7.345, 20.571], [9.316, 5.66, 22.759], [5.134, 5.854, 13.439], [9.134, 0.648, 20.648], [9.328, 3.135, 22.956], [2.328, 1.661, 24.343], [9.441, 3.77, 20.29], [4.077, 5.617, 24.714], [7.609, 4.869, 16.486], [3.871, 1.426, 20.369], [6.084, 7.318, 14.791], [3.242, 8.207, 19.995], [0.171, 7.56, 17.809], [0.426, 9.374, 17.238], [5.49, 7.894, 16.32], [1.752, 6.489, 18.179], [9.847, 4.9, 14.811], [6.635, 0.874, 15.965], [6.802, 7.103, 20.128], [6.807, 5.966, 12.423], [5.702, 9.812, 16.2], [3.339, 6.136, 14.554], [0.245, 2.752, 13.575], [1.091, 1.12, 14.061], [8.404, 0.449, 16.134], [9.614, 4.741, 18.508], [7.65, 4.4, 21.05], [6.274, 2.308, 17.039], [9.362, 4.614, 16.676], [9.371, 7.716, 19.103], [6.195, 1.502, 14.243], [3.008, 9.124, 18.402], [7.561, 8.616, 19.399], [4.977, 3.273, 10.039], [3.674, 8.52, 15.843], [6.851, 7.9, 17.455], [1.384, 7.215, 15.698], [2.332, 7.87, 14.252], [9.445, 2.859, 16.665], [8.846, 10.175, 18.829]]}, "run_times": ["melt and quench of 2 cells with the learned potential PET-MAD, 64 runs (173 atoms): 2,261 to 5,002 s each on 4 vCPUs (AMD EPYC, Intel Xeon).", "r²SCAN relaxation, 128 runs (173 atoms): 143 to 1,154 s each on 16 vCPUs (AMD EPYC, Intel Xeon).", "HSE06 single point, 4 runs (173 atoms): 465 to 1,065 s each on 16 vCPUs (AMD EPYC, Intel Xeon)."]}